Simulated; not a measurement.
{"formula": "Sb2Te2S", "space_group": "R-3m", "property": "point defect", "of": {"defect": "Tm on Sb's site"}, "method": {"name": "HSE06 supercell at one k-point, with the atoms held where r²SCAN+rVV10 left them after a search in PBEsol, and corrected for its size, with the 4f electrons of Tm held in the core, as many as Tm³⁺ has", "program": "VASP 6.6.1, with our DFT code for the band gap and the permittivities, and pydefect 0.10.1 for the correction", "known_error": "This sort of defect wasn't checked systematically, but donors' levels deeper than 0.1 eV were 0.3 eV from measured ones on average, and anion vacancies' 0.5 eV; any level at which the 4f shell of Tm gains or loses an electron is missing, and so is any charge that needs one."}, "notes": ["The 4f electrons of Tm are held in the core, so any band edge, level or trapping that they would bring is left out.", "An electron that might trap itself beside it wasn't sought. Only the nearest neighbours are listed, so longer bonds may be left out.", "The remaining notes are on the crystal's structure and ground state.", "Without spin–orbit coupling, a narrow gap in r²SCAN+rVV10 of a compound of Sb, Te, Hg or Tl can be too wide as well as too narrow.", "With spin–orbit coupling a gap in r²SCAN+rVV10 is usually too narrow, so it needn't be nearer the real one than the gap without."], "caution": "Some of these results are doubtful; see the notes after them.", "structure": {"cell": {"a": 4.156, "c": 30.055}, "sites": [["Sb", "6c", 0, 0, 0.3887], ["Te", "6c", 0, 0, 0.2199], ["S", "3a", 0, 0, 0]], "relaxed_in": "r²SCAN+rVV10", "starting_structure": "a calculated one from the Alexandria database"}, "values": {"host_band_gap_eV": 0.46, "stable_charges": [0], "transition_levels": []}, "ground_state": {"method": "r²SCAN+rVV10", "program": "our DFT code", "energy_above_hull_meV_per_atom": 2, "magnetic_order": "none"}, "notes_on_the_results": {"notes": ["Charges from +2 to −2 were calculated, in a supercell of 50 atoms whose images lie 11.0 Å apart. There, at one mean-value k-point, away from Γ, VASP relaxed 15 defect structures with PBEsol, and then, with r²SCAN+rVV10, the best at each charge that the defect held. A relaxation stops, often at its first step in the second functional, once it is predicted to gain under 4 meV more in the first or 8 meV in the second, and that gain is counted. One that runs out of steps may have up to 50 meV left. The size correction (after Kumagai and Oba) uses a static permittivity of 17 to 156 by axis, from our DFT code's perturbation theory with r²SCAN. That functional gives this crystal a direct gap of only 0.30 eV, so the permittivity is a rough one, from a coarse k-mesh that avoids the points of high symmetry.", "VASP then ran HSE06 on one of the defect's structures and on the perfect cell, with the atoms held. Those are the states that were stable in r²SCAN or might become so, and the hybrid hasn't tested any other charge. The valence-band top is the perfect cell's highest level, moved by r²SCAN's step from its k-point to the true top, and the gap of 0.5 eV is HSE06's by our DFT code. Spin–orbit coupling is left out, and may narrow that gap by up to a few tenths of an eV.", "The defect is neutral at every Fermi level, with no level found in the gap. No positive state was found to be stable in the gap. No negative state was found to be stable in the gap.", "Counting from the valence-band top, the study from r²SCAN+rVV10's energies, in the same gap, has no level in the gap.", "At a charge of 0, it has 3 S at 2.66 Å and 3 Te at 3.09 Å, where Sb had 3 S at 2.92 Å and 3 Te at 2.97 Å."]}, "run_times": {"this_property": ["Our DFT code, r²SCAN single point, 2 runs (5 atoms): 6 s (100 k-points) and 8 s (338 k-points) on 4 vCPUs (AMD EPYC).", "Our DFT code, r²SCAN single point with band energies, 4 runs (5 atoms): from 4 s (121 k-points, bands at 4 k-points) to 7 s (169 k-points, bands at 88 k-points) on 4 vCPUs (AMD EPYC), summing to 23 s.", "Our DFT code, HSE06 single point with band energies (5 atoms, 100 k-points, bands at 4 k-points): 38 s on 16 vCPUs (AMD EPYC).", "Our DFT code, r²SCAN DFPT permittivity and Born charges with their ground state (5 atoms, 64 k-points): 3.6 min on 4 vCPUs (AMD EPYC).", "Our DFT code, r²SCAN DFPT Γ-point phonons with their ground state (5 atoms, 64 k-points): 7.0 min on 4 vCPUs (AMD EPYC).", "pydefect, finite-size charge corrections, 14 runs: 2 to 4 s each on 4 vCPUs, summing to 38 s.", "Its runs, timed or not, include those on the perfect crystal, and the semilocal search for the defect's structures."]}}